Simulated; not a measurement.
{"formula": "Sn2TeS6", "space_group": "P-31m", "property": "relaxed structure and formation energy", "method": {"name": "r²SCAN+rVV10", "program": "dft", "known_error": "On layered crystals in our tests, it missed measured formation enthalpies by 0.08 eV per atom and volumes by 1.9% on average. Its competing phases and elements may have used any of our builds. Put on one zero, their energies agreed within 0.13 meV per atom in nine of ten, but about one magnetic run in fifty ended in another state."}, "notes": ["A learned potential took the relaxation's first steps, and DFT finished it. No distortion of lower symmetry was looked for, except any that an order of spins or orbitals brings, so the crystal may be unstable against one.", "The values with spin–orbit coupling rest on a further run, with no atom moved. All the others leave it out.", "The hull is built from a list of measured and predicted phases of these elements, in the same method. Most of those were relaxed by a learned potential and then loosely by DFT, which in a few left the potential's cell as it was.", "The formation energy is relative to grey Sn, trigonal Te and orthorhombic S₈.", "Our list of phases has no other structure of this formula, so none was compared.", "Without spin–orbit coupling, a narrow gap in r²SCAN+rVV10 of a compound of Sb, Te, Hg or Tl can be too wide as well as too narrow."], "structure": {"cell": {"a": 6.427, "c": 5.988}, "sites": [["Sn", "2c", "1/3", "2/3", 0], ["Te", "1a", 0, 0, 0], ["S", "6k", 0.3456, 0, 0.2485]], "relaxed_in": "r²SCAN+rVV10", "before_relaxation": {"source": "a calculated one from the Alexandria database", "space_group": "P-31m", "cell": {"a": 6.489, "c": 6.691}, "sites": [["Sn", "2c", "1/3", "2/3", 0], ["Te", "1a", 0, 0, 0], ["S", "6k", 0.3447, 0, 0.2238]]}}, "values": {"formation_energy_eV_per_atom": -0.31, "energy_above_hull_meV_per_atom": 38, "cohesive_energy_eV_per_atom": 3.41, "band_gap_eV": 0.97, "gap_is_direct": false, "least_direct_gap_eV": 1.64, "density_g_per_cm3": 4.32, "volume_Å3_per_atom": 23.8, "magnetic_order": "none", "formation_energy_with_spin_orbit_eV_per_atom": -0.301, "band_gap_with_spin_orbit_eV": 0.96, "least_direct_gap_with_spin_orbit_eV": 1.47, "dimensions_of_bonding": 2, "is_polar": false, "nearest_neighbours_Å": {"Sn–S": 2.58, "Te–S": 2.67}, "neighbours": {"Sn": "6 S at 2.58 Å [SnS₆ octahedron]", "Te": "6 S at 2.67 Å [TeS₆ octahedron]", "S": "2 Sn at 2.58 Å and 1 Te at 2.67 Å"}, "shortest_distances_of_other_pairs_Å": {"Sn–Sn": 3.71}, "lowest_mixture_of_other_formulas": [{"formula": "SnS2", "space_group": "P-3m1", "share_of_atoms": 0.667, "formation_energy_eV_per_atom": -0.521, "structure_is_from": "the Materials Project"}, {"formula": "S", "share_of_atoms": 0.222}, {"formula": "Te", "share_of_atoms": 0.111}], "energy_above_that_mixture_meV_per_atom": 38}, "notes_on_the_results": {"notes": ["Through its 6 S, Sn shares edges with 3 Sn and 3 Te. Through its 6 S, Te shares edges with 6 Sn.", "The strongest bonds, judged by their lengths, form layers, and the shortest contact between those is S–S at 3.61 Å.", "No moments survive from a start with parallel spins.", "The band gap is indirect, from A to a point near k = (0.63, −0.27, 0.33). The least direct gap lies at A. Here k is in the reciprocal axes of the conventional cell."]}, "run_times": {"relaxation_and_ground_state": ["The learned potential PET-MAD, first guess at the structure, which DFT may not use (9 atoms): 13 s on 4 vCPUs (AMD EPYC).", "r²SCAN+rVV10 single point, 2 runs (9 atoms): 9 s (36 k-points) and 13 s (4×4×4 k-mesh, spin-polarised) on 4 vCPUs (AMD EPYC).", "r²SCAN+rVV10 relaxation (9 atoms, 4×4×4 k-mesh, 7 steps): 19 s on 4 vCPUs (AMD EPYC).", "r²SCAN+rVV10 relaxation (9 atoms, 252 k-points, 2 steps): 5 s on 16 vCPUs (AMD EPYC).", "r²SCAN+rVV10 single point with band energies, 4 runs (9 atoms, 4×4×4 k-mesh): from 8 s (bands at 21 k-points) to 15 s (bands at 45 k-points) on 4 vCPUs (AMD EPYC), summing to 52 s.", "r²SCAN+rVV10+SOC single point with band energies (9 atoms, 36 k-points, bands at 11 k-points): 6 s on 16 vCPUs (AMD EPYC).", "Together these used 10 vCPU-minutes."]}}